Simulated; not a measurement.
{"formula": "Mg30FeCrO32", "space_group": "Pmmm", "property": "a calculation that gave no result", "of": {"calculation": "a search for hops in a learned potential", "settings": {"ion": "O", "by": "interstitial"}}, "method": {"name": "a search for hops in a learned potential, for the crystal as relaxed in r²SCAN+U (U = 2.5 eV on Fe and 1 eV on Cr)", "program": "UPET 0.3.1, and the DFT code"}, "notes": ["The remaining notes are on the crystal's structure and ground state.", "In our tests on oxides, the gap in r²SCAN with a U missed measured ones by 0.5 eV on average, and was about as often too wide as too narrow.", "r²SCAN+U can choose the wrong magnetic order, or give one to a crystal that really has none.", "With a U, an order of the d orbitals can distort a crystal far more than it really does."], "caution": "The crystal's structure or ground state is in some doubt; see the notes after the results.", "structure": {"cell": {"a": 8.384, "b": 8.439, "c": 8.48}, "sites": [["Mg", "1a", 0, 0, 0], ["Mg", "1b", 0.5, 0, 0], ["Mg", "1c", 0, 0, 0.5], ["Mg", "1d", 0.5, 0, 0.5], ["Mg", "1e", 0, 0.5, 0], ["Mg", "1h", 0.5, 0.5, 0.5], ["Mg", "4u", 0, 0.25, 0.2485], ["Mg", "4v", 0.5, 0.2504, 0.2498], ["Mg", "4w", 0.2501, 0, 0.25], ["Mg", "4x", 0.2492, 0.5, 0.2493], ["Mg", "4y", 0.2501, 0.2484, 0], ["Mg", "4z", 0.2501, 0.2485, 0.5], ["Fe", "1f", 0.5, 0.5, 0], ["Cr", "1g", 0, 0.5, 0.5], ["O", "2i", 0.2495, 0, 0], ["O", "2j", 0.2505, 0, 0.5], ["O", "2k", 0.2523, 0.5, 0], ["O", "2l", 0.2466, 0.5, 0.5], ["O", "2m", 0, 0.2482, 0], ["O", "2n", 0, 0.2448, 0.5], ["O", "2o", 0.5, 0.243, 0], ["O", "2p", 0.5, 0.2501, 0.5], ["O", "2q", 0, 0, 0.2497], ["O", "2r", 0, 0.5, 0.2364], ["O", "2s", 0.5, 0, 0.2511], ["O", "2t", 0.5, 0.5, 0.258], ["O", "8A", 0.25, 0.2505, 0.2501]], "relaxed_in": "r²SCAN+U (U = 2.5 eV on Fe and 1 eV on Cr)", "starting_structure": "a calculated one from the Materials Project"}, "ground_state": {"method": "r²SCAN+U", "program": "dft", "energy_above_hull_meV_per_atom": 30, "magnetic_order": "ferrimagnetic"}, "notes_on_the_results": {"notes": ["No barrier is given for interstitial O, since the learned potential PET-OMat lets the extra O bond to another, as a neutral atom would and an ion wouldn't, so it may have missed the ion's own hops. So DFT had no sound path to calculate. The search ran in the learned potential PET-OMat, in a supercell of 64 atoms that repeats every 8.4 Å, with the crystal's lattice held. The interstitial and its saddles were then relaxed again in a cell of 256 atoms (14.6 Å), whose energies are given. The potential has no notion of charge. The interstitial can rest in several forms. Form A is at (0.30, 0.30, 0.20), with 3 Mg at 1.92 Å and 1 O at 1.43 Å. Form B, which is as low, is at (0.20, 0.20, 0.30), with 3 Mg at 1.92 Å and 1 O at 1.43 Å. Form C, which is 0.01 eV higher, is at (0.30, 0.20, 0.20), with 3 Mg at 1.92 Å and 1 O at 1.43 Å. Form D, which is 0.03 eV higher, is at (0.05, 0.05, 0.30), with 3 Mg at 1.92 Å and 1 O at 1.43 Å. Form S, which is 0.03 eV higher, is at (0.20, 0.45, 0.45), with 1 Cr at 1.92 Å, 2 Mg at 1.93 Å and 1 O at 1.43 Å. Form T, which is 0.06 eV lower, is at (0.45, 0.30, 0.45), with 3 Mg at 1.91 Å and 1 O at 1.44 Å. Form V, which is 0.05 eV higher, is at (0.30, 0.45, 0.45), with 3 Mg at 1.92 Å and 1 O at 1.43 Å. Form W, which is 0.01 eV higher, is at (0.05, 0.45, 0.30), with 1 Cr at 1.88 Å, 2 Mg at 1.93 Å and 1 O at 1.45 Å. Form Y, which is 0.13 eV higher, is at (0.45, 0.45, 0.30), with 3 Mg at 1.91 Å and 1 O at 1.43 Å. Form Z, which is 0.15 eV higher, is at (0.45, 0.30, 0.05), with 2 Mg at 1.92 Å, 1 Fe at 1.95 Å and 1 O at 1.43 Å. Form B′, which is 0.01 eV higher, is at (0.20, 0.45, 0.05), with 3 Mg at 1.91 Å and 1 O at 1.45 Å. Form D′, which is 0.03 eV higher, is a pair of O atoms 1.89 Å apart that share one O7 site. Form E is 0.04 eV higher, F is 0.05 eV higher, G is 0.05 eV higher, H is 0.06 eV higher, I is 0.02 eV lower, J is 0.01 eV lower, K is 0.06 eV higher, L is 0.06 eV higher, M is 0.03 eV lower, N is 0.01 eV lower, O is 0.09 eV higher, P is as low, Q is 0.07 eV higher, R is 0.10 eV higher, U is 0.08 eV higher, X is 0.12 eV higher, A′ is 0.16 eV higher, C′ is 0.08 eV higher and E′ is 0.50 eV higher. Energies are counted from the interstitial's lowest form. The interstitial's lowest hops are one from form I to form J, of 0.74 Å, with its saddle at 0.19 eV; one from form D to form E, of 0.73 Å along ⟨111⟩, at 0.22 eV; one from form B to form H, of 0.71 Å along ⟨111⟩, at 0.24 eV; one from form A to form F, of 0.73 Å along ⟨111⟩, at 0.25 eV; one from form T to form M, of 0.73 Å along ⟨111⟩, at 0.25 eV. Of 160 candidate hops, 114 were followed to a saddle. As the potential relaxes them, without DFT, the hops that it followed to a saddle cross the crystal in the ab plane at 0.57 eV, which fails a check and may be far off. That figure doesn't count as a value. Every barrier, place, length and energy here, but the perfect crystal's, comes from structures that the learned potential relaxed and DFT didn't. The potential's own figures are also in doubt, since the interstitial's forms shift against each other by 0.36 eV between supercells of 64 and 256 atoms. Within one search, any second potential only recalculates the energies, with no atom moved, and its figures aren't given here.", "The remaining notes are on the crystal's structure and ground state.", "The crystal's relaxation began in space group P4/mmm with 64 atoms in the primitive cell, and didn't keep that symmetry.", "The lowest calculated mixture of competing phases rests on the fitted energy of Fe, with which that metal's compounds are usually off by 0.1 eV for each of its atoms, and seldom by over 0.3. Alloys and other metal-rich compounds of Fe are left out in r²SCAN+U, and one of them might lower the mixture."]}, "run_times": {"this_calculation": ["The learned potential PET-OMat, relaxations and nudged elastic bands for an interstitial's hops, then single points of the smaller cell in MACE-MPA-0 (65 atoms, at least 114 paths, minima and saddles relaxed again with 257 atoms): 3.1 h on 16 vCPUs (AMD EPYC)."]}}